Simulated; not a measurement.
{"formula": "PrTeI", "space_group": "Pmmn", "property": "effective masses", "method": {"name": "r²SCAN+rVV10 without spin–orbit coupling or phonons, as the bare bands' conductivity masses, averaged over each edge's carriers at 300 K", "program": "Our DFT code and BoltzTraP2 26.3.1", "known_error": "We have no test with 4f electrons in the core, and in our tests against HSE06 with spin–orbit coupling, r²SCAN's mean masses were 8% off for the electrons of 12 semiconductors and 13% off for the holes of nine, which were mostly too light."}, "notes": ["The layers lie in the ab plane.", "A carrier's mass is the harmonic mean over directions.", "The distance to the next band is the least at one k-point, among the states within 0.1 eV of the edge.", "Spin–orbit coupling on its heavy atoms can change the masses markedly.", "Real 4f levels, which are left out, can lie within the gap, and then take the place of a band edge.", "Values are capped at 50 mₑ. A heavier mass is only rough, and the interpolation's noise can make it far too light.", "Coordinates of k are in the reciprocal axes of the conventional cell.", "The remaining notes are on the crystal's structure and ground state.", "Pr is calculated as trivalent, with its 4f electrons held in the core, so their moment and levels are left out. Its PAW file is pslibrary's, regenerated with an added f projector that was set by agreement with VASP.", "With spin–orbit coupling a gap in r²SCAN+rVV10 is usually too narrow, so it needn't be nearer the real one than the gap without.", "The ground state's values with spin–orbit coupling are our DFT code's without it, plus the changes that VASP finds in r²SCAN, since our DFT code can't add it with our PAW files that hold 4f electrons in the core."], "caution": "The crystal's structure or ground state is in some doubt; see the notes after the results.", "values": {"electron_mass_mₑ": 0.47, "electron_masses_by_direction_mₑ": {"along a": 0.34, "along b": 0.36, "along c": 1.4}, "electron_mass_within_layers_mₑ": 0.35, "electron_density_of_states_mass_mₑ": 0.53, "effective_density_of_conduction_states_at_300_K_per_cm3": 9.6e+18, "conduction_bottom_at": "zone-boundary point k = (0, 0, 0.5)", "distance_to_the_next_conduction_band_eV": 0.06, "hole_mass_mₑ": 0.24, "hole_masses_by_direction_mₑ": {"along a": 0.11, "along b": 0.3, "along c": "over 50"}, "hole_mass_within_layers_mₑ": 0.16, "hole_density_of_states_mass_mₑ": 0.67, "effective_density_of_valence_states_at_300_K_per_cm3": 1.4e+19, "valence_top_at": "Γ", "distance_to_the_next_valence_band_eV": 0.42}, "structure": {"origin_choice": 2, "cell": {"a": 4.221, "b": 4.564, "c": 11.891}, "sites": [["Pr", "2a", 0.25, 0.25, 0.1798], ["Te", "2a", 0.25, 0.25, 0.9005], ["I", "2b", 0.25, 0.75, 0.6216]], "relaxed_in": "r²SCAN+rVV10", "starting_structure": "a calculated one from the Alexandria database"}, "ground_state": {"method": "r²SCAN+rVV10", "program": "our DFT code", "energy_above_hull_meV_per_atom": 36, "magnetic_order_without_4f_moments": "none"}, "notes_on_the_results": {"notes": ["The valence band comes within 0.02 eV of its top at the zone-boundary point k = (0, 0, 0.5) too.", "Holes, whose edge lies at Γ: 0.11 mₑ along a, 0.30 along b and 200 along c, with a harmonic mean of 0.24. Within the layers the mass runs from 0.11 mₑ along a to 0.30 along b, with a harmonic mean of 0.16. Their band comes within 0.02 eV of that edge at the zone-boundary point k = (0, 0, 0.5), where the gap counts as direct. Their density-of-states mass, with all bands and valleys, is 0.67 mₑ. At the edge's own wavevector, the next band lies 0.51 eV lower. Among the states within 0.1 eV of the edge, that vertical distance falls to about 0.42 eV.", "The remaining notes are on the crystal's structure and ground state.", "The ground state's band edges weren't searched for again with spin–orbit coupling, so its gap with that may be too wide.", "At its size, the gap in r²SCAN+rVV10 is typically 20 to 40% too narrow, by our tests, and can be under half the real one."]}, "run_times": {"this_property": ["Our DFT code, r²SCAN+rVV10 single point with band energies (6 atoms, 100 k-points, bands at 54 k-points): 16 s on 4 vCPUs (Intel Xeon).", "Our DFT code, r²SCAN+rVV10 single point with band energies, 5 runs (6 atoms, 100 k-points): from 6 s (bands at 184 k-points) to 34 s (bands at 320 k-points) on 16 vCPUs (Intel Xeon), summing to 68 s.", "BoltzTraP2, band interpolation and Boltzmann transport (6 atoms, 3 bands, 579 irreducible k-points): 18 s on 4 vCPUs (AMD EPYC).", "Together these used 20 vCPU-minutes."]}}